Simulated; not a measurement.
{"formula": "HgZnCl2", "space_group": "I4/mcm", "property": "effective masses", "method": {"name": "r²SCAN+rVV10 without spin–orbit coupling or phonons, as the bare bands' conductivity masses, averaged over each edge's carriers at 300 K", "program": "The DFT code and BoltzTraP2 26.3.1", "known_error": "In our tests against HSE06 with spin–orbit coupling, r²SCAN's mean masses were 8% off for the electrons of 12 semiconductors and 13% off for the holes of nine, which were mostly too light."}, "notes": ["A carrier's mass is the harmonic mean over directions.", "The distance to the next band is the least at one k-point, among the states within 0.1 eV of the edge.", "Spin–orbit coupling on its heavy atoms can change the masses markedly.", "Coordinates of k are in the reciprocal axes of the conventional cell."], "caution": "The crystal's structure or ground state is in some doubt; see the notes after the results.", "values": {"electron_mass_mₑ": 0.66, "electron_masses_by_direction_mₑ": {"in the ab plane": 0.63, "along c": 0.73}, "electron_density_of_states_mass_mₑ": 1.1, "effective_density_of_conduction_states_at_300_K_per_cm3": 2.8e+19, "conduction_bottom_at": "zone-boundary point k = (0.5, 0.5, 0)", "distance_to_the_next_conduction_band_eV": 0.51, "hole_mass_mₑ": 0.14, "hole_masses_by_direction_mₑ": {"in the ab plane": 2.0, "along c": 0.05}, "hole_density_of_states_mass_mₑ": 0.55, "effective_density_of_valence_states_at_300_K_per_cm3": 1e+19, "valence_top_at": "Γ", "distance_to_the_next_valence_band_eV": "over 3"}, "structure": {"cell": {"a": 9.008, "c": 6.069}, "sites": [["Hg", "4c", 0, 0, 0], ["Zn", "4b", 0, 0.5, 0.25], ["Cl", "8h", 0.134, 0.634, 0]], "relaxed_in": "r²SCAN+rVV10", "starting_structure": "a calculated one from the Alexandria database"}, "ground_state": {"method": "r²SCAN+rVV10", "program": "dft", "energy_above_hull_meV_per_atom": 160, "magnetic_order": "none"}, "notes_on_the_results": {"notes": ["Holes, whose edge lies at Γ: 2.04 mₑ in the ab plane and 0.050 along c, with a harmonic mean of 0.14. Their density-of-states mass, with all bands and valleys, is 0.55 mₑ. At the edge's own wavevector, the next band lies 4.50 eV lower. Among the states within 0.1 eV of the edge, that vertical distance falls to about 3.89 eV.", "The remaining notes are on the crystal's structure and ground state.", "At its size, the gap in r²SCAN+rVV10 is typically 20 to 40% too narrow, by our tests, and can be under half the real one."]}, "run_times": {"this_property": ["r²SCAN+rVV10 single point with band energies (8 atoms, 96 k-points, bands at 36 k-points): 15 s on 4 vCPUs (Intel Xeon).", "r²SCAN+rVV10 single point with band energies, 5 runs (8 atoms, 96 k-points): from 7 s (bands at 251 k-points) to 20 s (bands at 107 k-points) on 16 vCPUs (Intel Xeon), summing to 69 s.", "BoltzTraP2, band interpolation and Boltzmann transport (8 atoms, 2 bands, 608 irreducible k-points): 12 s on 4 vCPUs (Intel Xeon).", "Together these used 20 vCPU-minutes."]}}